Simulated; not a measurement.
{"kind": "the pinning of a ferroelectric domain wall by a point defect", "material": "ZrO₂", "phase": "the polar orthorhombic phase (Pca2₁), with its long axis a, its polar and spacer layers of oxygen stacked along b, and its polar axis c. Its non-polar parent is taken as the cubic fluorite", "condition": "on its own relaxed lattice", "wall": "180° wall on (010), with the tetragonal pattern reversed and the polar layers in register, which is locally Pbca", "domains": "B is A under the operation (a,b,−c) about a cation's site of the cubic fluorite. The tetragonal pattern is the oxygen columns' alternating shift along a.", "route": "As the wall moves, the threefold oxygens pass through the cations' plane, into the next tetrahedron along c. A layer that is half switched shears towards the monoclinic phase, and isn't counted as a form of this wall.", "defect": "Sc in place of Zr, with a charge of −1", "site": "at (0, 0, 0) of the non-polar parent's cell", "method": "Plane-wave PAW DFT at 0 K, with no applied field and no zero-point energy, in our DFT code, whose builds are named with the runs below. The main method is r²SCAN+rVV10, on whose forces the structures were relaxed. The periodic cell has 168 sites and two walls, and is 35 Å long. Its vectors are held at the clean cell's, midway through a step. The defect repeats every 7.3 Å along the wall, one to 54 Å², and every energy is for that area. A uniform background balances its charge, with no correction. Its images make a charged sheet, whose field can attract a wall that is more polarisable than a domain. One wall was put at 4 places, 5.1 Å apart. At each, the defect began on its own site, wherever the switching had carried that, and its diffusion wasn't searched. Deep in a domain the defect lies 11.4 Å or more from either wall. Each time DFT relaxed it, the learned potential PET-MAD then relaxed 11 shaken copies, and DFT tried the lowest other forms that it found, and those from the wall's other places, if any. PET-MAD also relaxed up to 8 starts each time with one nearby oxygen moved by about 1 Å. DFT tried up to three low forms from those, and any like forms from the other places, short of a hop, which lowered none of the structures. A wall's stated distance leaves out any slide or lean of under a fifth of a step. At its lowest place, the host's moves and any empty site count from a clean cell whose wall lies only about there, which can shift them by 0.1 Å or more. A climbing elastic band joins each place to the next. It began on the clean wall's path, and on another too where PET-MAD found a lower one from other orders of the moving rows. The values in r²SCAN, PBEsol, LDA and HSE06 are single points on the main method's structures, stretched to each one's own lattice, which tend to agree better than separate relaxations would. Our DFT code's energies are on a shifted 2×2×1 k-mesh, at a cutoff of 540 eV (510 in HSE06). Its search for lower electronic states was on for each of those points, which were closed shells, without spin.", "numerical_checks": "For 55 cases in AlN, GaN and ZnO, a cell of 1.5 or 2 times the area, with longer columns, changed 54 bindings by 0.012 eV on average (7% of their mean size, and 0.15 eV at most, though some under 0.04 eV rose by half or more), and one by 0.22 eV, or 46% (GaN's N vacancy with a charge of +3, which took another form in the wider cell). But the barrier through the defect, less the clean wall's, fell in 46 of the 47 that have one, on average by about 100% of its mean size, and in nine enough to change its sign. For three defects in PbTiO₃, at 2.25 times the area, those two changes were 27% and 87%. For six at HfO₂'s Pbca wall, at twice the area, they were 7% and 104%, and for a charged vacancy the second changed sign. At another of HfO₂'s (010) walls three bindings fell by 8 to 38%, most for a charged vacancy that had held the wall partway through a step. So barriers, and such bindings, hold only for the cell that is named. Other walls of fluorites, and the niobates, hadn't been compared so. In 16 cases VASP's bindings on the same structures differed by 4% on average. Three times as many shaken copies changed none of 15 defects in AlN, HfO₂ and PbTiO₃ by over 1 meV, but shakes can miss a lower form altogether. Only fluorites can have had such starts, and the method says if they did. ", "series": ["The 180° wall on (010), with the tetragonal pattern reversed and the polar layers in register, which is locally Pbca, moving so that the threefold oxygens pass through the cations' plane, into the next tetrahedron along c, in ZrO₂, on its own relaxed lattice, with a defect at (0, 0, 0) of the non-polar parent's cell, in a supercell of 168 sites, changing the defect", "The 180° wall on (010), with the tetragonal pattern reversed and the polar layers in register, which is locally Pbca, moving so that the threefold oxygens pass through the cations' plane, into the next tetrahedron along c, with Sc in place of a cation, with a charge of −1, at (0, 0, 0) of the non-polar parent's cell, in a supercell of 168 sites, changing the crystal"], "lab_check": "No measured wall energy, barrier or binding energy was found for HfO₂ or ZrO₂, so these values are unchecked. Of the first twelve 180° walls calculated in Hf₀.₅Zr₀.₅O₂, the main method's lowest is the one that is locally Pbca, which is the one that has been imaged (PMC8814215). That is a weak test, since earlier calculations agree. A preprint's line scans find more La at two of HfO₂'s walls than in the domains (arXiv:2603.15041), and our mark, set beforehand, was that La paired with a vacancy binds by over 0.05 eV at more than half of the walls. It does so at four of the six that were calculated, one of them by only 0.07 eV, and the other two give no binding, since the vacancy hops. That too is weak, as it tests only a sign, and our rule for telling a hop was settled after those runs.", "frame": "The wall lies in the xy plane, with the domain A above it and B below, and a step moves it upwards, so that B grows. From the non-polar parent, A's cations are shifted against its anions towards +x, and B's towards −x, and at a 90° wall both towards +z as well. A row is a line of atoms along x.", "meanings": "The binding energy is how far the lowest of the wall's places lies below the defect deep in the domain that it prefers. It's about zero or negative for a defect that repels the wall. The highest climb is the largest rise from any place to a later one as the wall passes, where steps beyond those calculated are taken to have the clean barrier.", "binding_energy_eV": {"r²SCAN+rVV10": 0.017, "r²SCAN": 0.023, "PBEsol": 0.017, "LDA": 0.014, "HSE06": 0.026}, "energy_deep_in_B_less_that_deep_in_A_eV": {"r²SCAN+rVV10": 0.001, "r²SCAN": 0.0, "PBEsol": 0.001, "LDA": 0.001, "HSE06": -0.001}, "clean_wall's_barrier_eV": {"r²SCAN+rVV10": 0.656, "r²SCAN": 0.688, "PBEsol": 0.65, "LDA": 0.69, "HSE06": 0.768}, "barrier_of_the_step_through_the_defect_upwards_and_downwards_eV": {"r²SCAN+rVV10": [0.695, 0.694], "r²SCAN": [0.731, 0.735], "PBEsol": [0.692, 0.693], "LDA": [0.723, 0.722], "HSE06": [0.819, 0.825]}, "highest_climb_to_pass_the_defect_upwards_and_downwards_eV": {"r²SCAN+rVV10": [0.695, 0.694], "r²SCAN": [0.731, 0.735], "PBEsol": [0.692, 0.693], "LDA": [0.723, 0.722], "HSE06": [0.819, 0.825]}, "agreement": "The methods agree on the sign of the defect's binding energy to the wall, and span 46% of the largest value. The methods agree on the sign of the barrier of the step through the defect, as the mean of its two directions, less the clean wall's, and span 40% of the largest value. The methods agree on the sign of the highest climb to pass the defect, in the harder direction, less the clean wall's barrier, and span 41% of the largest value.", "as_the_wall_passes": {"states": ["defect deep in A", "wall 8.8 Å below the defect", "top of band 1", "wall 3.8 Å below the defect", "top of band 2", "wall 1.2 Å above the defect", "top of band 3", "wall 6.3 Å above the defect", "defect deep in B"], "energies_eV": {"r²SCAN+rVV10": [0.0, -0.001, 0.659, -0.017, 0.678, -0.016, 0.665, -0.006, 0.001], "r²SCAN": [0.0, -0.001, 0.692, -0.019, 0.712, -0.023, 0.694, -0.007, 0.0], "PBEsol": [0.0, -0.001, 0.656, -0.017, 0.675, -0.017, 0.66, -0.006, 0.001], "LDA": [0.0, 0.0, 0.697, -0.014, 0.709, -0.013, 0.701, -0.004, 0.001], "HSE06": [0.0, -0.001, 0.773, -0.021, 0.799, -0.027, 0.775, -0.009, -0.001]}}, "in_r²SCAN+rVV10": {"clean_wall_energy_mJ_per_m2": -23, "single_domain": {"lattice_Å": {"a": 5.271, "b": 5.06, "c": 5.083}, "change_of_polarisation_as_the_wall_passes_by_Berry_phases_µC_per_cm2": 132.8}, "deep_in_A": {"Sc in place of Zr": {"distances_to_the_nearest_counter_ions_Å": [2.06, 2.14, 2.16, 2.17, 2.2, 2.24, 2.31, 3.31], "Bader_charge": 2.13}, "furthest_move_of_a_host_atom": "Zr, by 0.07 Å"}, "deep_in_B": {"Sc in place of Zr": {"distances_to_the_nearest_counter_ions_Å": [2.06, 2.14, 2.16, 2.17, 2.2, 2.24, 2.31, 3.31], "Bader_charge": 2.13}, "furthest_move_of_a_host_atom": "Zr, by 0.07 Å"}, "at_the_lowest_of_the_wall's_places": {"Sc in place of Zr": {"distances_to_the_nearest_counter_ions_Å": [2.07, 2.14, 2.15, 2.19, 2.2, 2.23, 2.31, 3.35], "Bader_charge": 2.14}, "furthest_move_of_a_host_atom": "Zr, by 0.06 Å"}}, "from_the_last_filled_level_to_the_first_empty_one_on_the_k-mesh_deep_in_A_deep_in_B_and_at_the_lowest_place_eV": {"about": "The charged sheet bends the bands across this cell, which can narrow these by 1 eV or more, and in a squat cell its images can widen them. So they're neither the crystal's gap nor a lone defect's level.", "r²SCAN+rVV10": [4.12, 4.12, 4.19], "HSE06": [5.2, 5.2, 5.27], "with_the_walls_and_no_defect": {"r²SCAN+rVV10": 4.53, "HSE06": 5.66}}, "structure_in_r²SCAN+rVV10": {"about": "The atoms within 3.9 Å of the defect at the lowest of the wall's places, in Å from it.", "atoms": ["Sc 0.000 0.000 0.000", "O 0.689 -0.859 -1.749", "O -1.239 -1.446 0.975", "O 0.697 1.787 -0.968", "O -1.907 0.493 -0.961", "O 1.308 1.078 1.409", "O -1.251 1.216 1.396", "O 1.321 -1.600 1.005", "O -1.875 -2.156 -1.749", "Zr -2.509 2.274 0.018", "O 3.238 0.487 -0.959", "Zr -2.482 -0.358 2.316", "Zr 2.560 2.267 0.014", "Zr 2.557 -0.350 2.317", "Zr 0.040 2.604 2.327", "Zr 0.036 -2.643 2.317", "O 0.721 -0.881 3.359", "O 0.667 -3.486 -0.946", "Zr -2.509 -0.353 -2.673", "Zr 2.554 -0.364 -2.669", "Zr 0.032 -2.614 -2.667", "Zr 0.037 2.617 -2.668"]}, "run_times": ["r²SCAN+rVV10 relaxation of the unit cell in our DFT code, with starts or steps proposed by the learned potential PET-MAD, and its Berry phases (12 atoms): 42 s on 8 vCPUs (AMD EPYC).", "r²SCAN+rVV10 relaxations and elastic bands of a clean wall in our DFT code, with starts or steps proposed by the learned potential PET-MAD and a rough term for long-range fields (84 atoms): 971 s on 16 vCPUs (AMD EPYC).", "r²SCAN+rVV10 single points in our DFT code, with a search for lower electronic states, 3 runs (84 to 168 atoms): 196 to 1,769 s each on 16 vCPUs (AMD EPYC, Intel Xeon).", "r²SCAN+rVV10 relaxations and elastic bands of the clean wall in the defect's cell, in our DFT code, with starts or steps proposed by the learned potential PET-MAD (168 atoms): 1,750 s on 16 vCPUs (AMD EPYC).", "r²SCAN+rVV10 relaxations of the defect with the wall at one place, in our DFT code, with starts or steps proposed by the learned potential PET-MAD, 6 runs (168 atoms): 126 to 262 s each on 16 vCPUs (AMD EPYC, Intel Xeon).", "r²SCAN+rVV10 relaxations in our DFT code, where the defect's forms at the wall's places differed, from each other's: 6 s on 16 vCPUs (Intel Xeon).", "a search by the learned potential PET-MAD for forms of the defect with one anion moved far, and r²SCAN+rVV10 relaxations in our DFT code of any low ones, 6 runs: 57 to 126 s each on 16 vCPUs (AMD EPYC, Intel Xeon).", "r²SCAN+rVV10 elastic bands of one step of the wall, in our DFT code, with starts or steps proposed by the learned potential PET-MAD, 3 runs (168 atoms): 961 to 1,017 s each on 16 vCPUs (AMD EPYC).", "r²SCAN relaxation of the unit cell in our DFT code, with starts or steps proposed by the learned potential PET-MAD, and its Berry phases (12 atoms): 49 s on 8 vCPUs (AMD EPYC).", "r²SCAN single points in our DFT code, with a search for lower electronic states, 2 runs (168 atoms): 416 to 1,129 s each on 16 vCPUs (AMD EPYC).", "PBEsol relaxation of the unit cell in our DFT code, with starts or steps proposed by the learned potential PET-MAD, and its Berry phases (12 atoms): 51 s on 8 vCPUs (AMD EPYC).", "PBEsol single points in our DFT code, with a search for lower electronic states, 2 runs (168 atoms): 206 to 216 s each on 16 vCPUs (Intel Xeon).", "LDA relaxation of the unit cell in our DFT code, with starts or steps proposed by the learned potential PET-MAD, and its Berry phases (12 atoms): 42 s on 8 vCPUs (AMD EPYC).", "LDA single points in our DFT code, with a search for lower electronic states, 2 runs (168 atoms): 222 to 250 s each on 16 vCPUs (AMD EPYC, Intel Xeon).", "HSE06 relaxation of the unit cell in our DFT code, with starts or steps proposed by the learned potential PET-MAD (12 atoms): 51 s on 8 vCPUs (AMD EPYC).", "HSE06 single points in our DFT code, with a search for lower electronic states (168 atoms): 2,705 s on 16 vCPUs (AMD EPYC).", "HSE06 single points in our DFT code, with a search for lower electronic states (168 atoms): 131 s on one H100."]}